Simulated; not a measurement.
{"formula": "LiCeSn2Br8", "space_group": "P2/m", "property": "band gap", "method": {"name": "HSE06, without phonons or spin–orbit coupling", "program": "dft", "known_error": "We have no test on such magnets, and in our tests on 44 magnetic insulators of 3d metals HSE06 missed the measured gap by 0.7 eV on average."}, "notes": ["Spin–orbit coupling, which is left out, splits a partly filled f shell, and may change this gap markedly.", "Coordinates of k are in the reciprocal axes of the conventional cell.", "The remaining notes are on the crystal's structure and ground state.", "r²SCAN+U can choose the wrong magnetic order, or give one to a crystal that really has none."], "caution": "The crystal's structure or ground state is in some doubt; see the notes after the results.", "structure": {"cell": {"a": 6.733, "b": 8.53, "c": 7.152, "beta": 92.26}, "sites": [["Li", "1a", 0, 0, 0], ["Ce", "1b", 0, 0.5, 0], ["Sn", "2l", 0.5, 0.2374, 0.5], ["Br", "2m", 0.2624, 0, 0.6574], ["Br", "2n", 0.2381, 0.5, 0.6699], ["Br", "4o", 0.234, 0.2346, 0.1519]], "relaxed_in": "r²SCAN+U (U = 1 eV on Ce)", "starting_structure": "a calculated one from the Alexandria database"}, "values": {"band_gap_eV": 3.39, "gap_type": "direct", "valence_top_at": "zone-boundary point k = (0.5, 0.5, 0)", "conduction_bottom_at": "zone-boundary point k = (0.5, 0.5, 0)", "least_direct_gap_eV": 3.39, "band_gap_with_spin_orbit_eV": null, "sizes_of_the_largest_moments_within_atomic_spheres_μB": {"Ce": 0.99}}, "ground_state": {"method": "r²SCAN+U", "program": "dft", "energy_above_hull_meV_per_atom": 46, "band_gap_eV": 2.11, "band_gap_with_spin_orbit_eV": 2.02, "magnetic_order": "ferromagnetic", "kind_of_order_is_decided_in_this_method": false}, "notes_on_the_results": {"notes": ["Both edges belong to the majority spin.", "HSE06 with spin–orbit coupling isn't set up here for magnets. The change that the coupling makes in r²SCAN+U would leave a gap of 3.30 eV, but what it does to this partly filled shell there needn't hold in HSE06.", "The remaining notes are on the crystal's structure and ground state.", "The magnetic order is undecided, since the lowest states are too close to rank with confidence."]}, "run_times": {"this_property": ["HSE06 single point with band energies (12 atoms, 3×3×3 k-mesh, bands at 9 k-points, spin-polarised): 5.8 min on 16 vCPUs (AMD EPYC)."]}}